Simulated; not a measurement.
{"formula": "Nb3Al", "space_group": "Pm-3n", "property": "sound speeds, the Debye temperature, and rough estimates of the thermal conductivity", "method": {"name": "Christoffel's equation for sound, starting from the crystal as relaxed in vdW-DF3-opt2", "program": "VASP 6.6.1", "in_general": "The elastic constants, from strained cells in the ground state's own method, give the speeds and the Debye temperature. Cahill's model gives the conductivity of a glass, and Slack's formula a rough one for the crystal, with no scattering calculated and the anharmonicity guessed from Poisson's ratio. In our test on 51 measured crystals, with r²SCAN's elastic constants, Slack's was typically off by a factor of 2.6, either way. The ground state's own program gives the stresses. Our own scripts fit the elastic constants to them, and apply the published formulas."}, "structure": {"cell": {"a": 5.165}, "sites": [["Nb", "6c", 0.25, 0, 0.5], ["Al", "2a", 0, 0, 0]], "relaxed_in": "vdW-DF3-opt2", "starting_structure": "a calculated one from the Materials Project"}, "values": {"longitudinal_sound_speed_of_a_polycrystal_in_km/s": null, "shear_sound_speed_of_a_polycrystal_in_km/s": null, "Debye_mean_of_the_sound_speeds_in_km/s": null, "highest_sound_speed_in_any_direction_in_km/s": null, "lowest_sound_speed_in_any_direction_in_km/s": null, "acoustic_impedance_of_a_polycrystal_in_MRayl": null, "Debye_temperature_from_the_elastic_constants_in_K": null, "least_lattice_thermal_conductivity_at_300_K_by_Cahill's_model_in_W/(m_K)": null, "lattice_thermal_conductivity_at_300_K_by_Slack's_formula_in_W/(m_K)": null}, "notes_on_the_results": {"notes": ["Sound, from the elastic constants by VASP's vdW-DF3-opt2: not settled. Two cells with opposite strains lie on average 2.29 meV per atom lower than they would if their stress were linear in the strain, so the stresses give no reliable elastic constants. That happens where a strain of that size tips the atoms towards another arrangement."]}, "run_times": {"this_calculation": ["The learned potential PET-OMat, finite-difference Hessian to precondition DFT's relaxation, 3 runs (8 atoms): 1 to 11 s each on 4 vCPUs (AMD EPYC), summing to 22 s.", "VASP, vdW-DF3-opt2 relaxation in a fixed cell for the elastic constants, 3 runs (8 atoms, 13×13×13 k-mesh): from 91 s (1 step) to 24 min (6 steps) on 16 vCPUs, summing to 43 min.", "VASP, vdW-DF3-opt2 single point for the elastic constants (8 atoms, 13×13×13 k-mesh): 88 s on 16 vCPUs (Intel Xeon).", "Together these used 12 vCPU-hours."]}}